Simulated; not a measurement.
{"formula": "Ru5ZnSi4", "space_group": "P4/mmm", "property": "relaxed structure and formation energy", "method": {"name": "r²SCAN", "program": "dft", "known_error": "On alloys and other crystals with few anions or none in our tests, it missed measured formation enthalpies by 0.05 eV per atom and volumes by 1.5% on average. Its competing phases and elements may have used one too. Put on one zero, their energies agreed within 0.13 meV per atom in nine of ten, but about one magnetic run in fifty ended in another state."}, "notes": ["A learned potential took the relaxation's first steps, and DFT finished it. No distortion of lower symmetry was looked for, except any that an order of spins or orbitals brings, so the crystal may be unstable against one.", "The hull is built from a list of measured and predicted phases of these elements, in the same method. Most of those were relaxed by a learned potential and then loosely by DFT, which in a few left the potential's cell as it was.", "In our tests the cohesive energies of 22 transition metals missed by 0.4 eV per atom on average, and a compound carries its elements' errors in proportion.", "The states at the Fermi level are averaged over about 0.1 eV.", "A label such as Ru1 counts that element's sites, in the structure's order.", "The formation energy is relative to hcp Ru, hcp Zn and diamond Si.", "Our list of phases has no other structure of this formula, so none was compared."], "values": {"formation_energy_eV_per_atom": -0.574, "energy_above_hull_meV_per_atom": 5, "cohesive_energy_eV_per_atom": 5.74, "band_gap_eV": 0.0, "states_at_fermi_level_per_eV_per_atom": 0.31, "unenhanced_sommerfeld_coefficient_mJ_per_K2_per_mol_of_atoms": 0.73, "density_g_per_cm3": 9.03, "volume_Å3_per_atom": 12.56, "magnetic_order": "none", "dimensions_of_bonding": 3, "is_polar": false, "nearest_neighbours_Å": {"Ru–Si": 2.42, "Ru–Zn": 2.65}, "neighbours": {"Ru1": "8 Si at 2.54 Å and 6 Ru (2 at 2.88 and 4 at 2.91 Å)", "Ru2": "8 Si (4 at 2.49 and 4 at 2.60 Å) and 6 Ru (1 at 2.86, 1 at 2.88 and 4 at 2.91 Å)", "Ru3": "4 Si at 2.42 Å, 4 Zn at 2.65 Å and 5 Ru (1 at 2.86 and 4 at 2.91 Å)", "Zn": "8 Ru at 2.65 Å, 4 Zn at 2.91 Å and 2 Si at 2.94 Å", "Si1": "8 Ru (4 at 2.49 and 4 at 2.54 Å) and 6 Si (4 at 2.91, 1 at 2.96 and 1 at 2.98 Å)", "Si2": "8 Ru (4 at 2.42 and 4 at 2.60 Å), 5 Si (4 at 2.91 and 1 at 2.98 Å) and 1 Zn at 2.94 Å"}, "lowest_mixture_of_other_formulas": [{"formula": "Ru6ZnSi5", "space_group": "Immm", "share_of_atoms": 0.96, "formation_energy_eV_per_atom": -0.598, "structure_is_by_analogy": true}, {"formula": "RuZn3", "space_group": "I4/mmm", "share_of_atoms": 0.027, "formation_energy_eV_per_atom": -0.175, "structure_is_from": "the Materials Project"}, {"formula": "Ru", "share_of_atoms": 0.013}], "energy_above_that_mixture_meV_per_atom": 5}, "structure": {"cell": {"a": 2.914, "c": 14.791}, "sites": [["Ru", "1a", 0, 0, 0], ["Ru", "2g", 0, 0, 0.1945], ["Ru", "2g", 0, 0, 0.3877], ["Zn", "1d", 0.5, 0.5, 0.5], ["Si", "2h", 0.5, 0.5, 0.0999], ["Si", "2h", 0.5, 0.5, 0.3013]], "relaxed_in": "r²SCAN", "before_relaxation": {"source": "a calculated one from the Open Quantum Materials Database", "space_group": "P4/mmm", "cell": {"a": 2.938, "c": 14.961}, "sites": [["Ru", "1a", 0, 0, 0], ["Ru", "2g", 0, 0, 0.1941], ["Ru", "2g", 0, 0, 0.387], ["Zn", "1d", 0.5, 0.5, 0.5], ["Si", "2h", 0.5, 0.5, 0.0997], ["Si", "2h", 0.5, 0.5, 0.3006]]}}, "notes_on_the_results": {"notes": ["The relaxed crystal is itself among the listed phases, one from OQMD.", "No lower state came from starting with parallel or opposed spins."]}, "run_times": {"relaxation_and_ground_state": ["The learned potential PET-MAD, first guess at the structure, which DFT may not use (10 atoms): 11 s on 4 vCPUs (Intel Xeon).", "r²SCAN single point, 10 runs: from 9 s (10 atoms, 64 k-points, spin-polarised) to 30 s (20 atoms, 144 k-points, spin-polarised, light settings) on 4 vCPUs (AMD EPYC), summing to 2.9 min.", "r²SCAN single point (20 atoms, 144 k-points, spin-polarised, light settings): 13 s on 16 vCPUs (Intel Xeon).", "r²SCAN relaxation (10 atoms, 324 k-points, 5 steps): 16 s on 4 vCPUs (AMD EPYC).", "r²SCAN relaxation (10 atoms, 676 k-points, 4 steps): 11 s on 16 vCPUs (AMD EPYC).", "r²SCAN single point with band energies (10 atoms, 392 k-points, bands at 175 k-points): 11 s on 16 vCPUs (AMD EPYC).", "Together these used 23 vCPU-minutes."]}}